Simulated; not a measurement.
{"material": "amorphous Ti₀.₈Ho₀.₂O₁.₁₆N₀.₅ on 4H-SiC", "family": "amorphous insulators on GaN and silicon carbide", "design": {"channel": "4H-SiC", "host": "Ti", "guest": "Ho", "share": 0.2, "nitrogen": 0.3}, "what": "one cell of amorphous Ti₀.₈Ho₀.₂O₁.₁₆N₀.₅", "formula": "Ho8Ti32N20O46", "method": "Quenched from the melt with the learned potential PET-MAD, which also gave the vibrations, and relaxed with its cell in r²SCAN (our DFT code). The gap with vibrations is from one snapshot, so its difference from the gap at rest is noisy. A gap is at Γ. It passes over one filled level for every 20 anions, and up to as many empty ones that are spread over fewer than ten atoms. The optical permittivity is from r²SCAN in VASP.", "check_against_measurements": {"summary": "Barriers for holes were compared with 18 photoemission values from three groups, mostly of simple oxides on GaN. A change of insulator within one group's values was 0.63 eV off, against 1.03 eV for predicting no change, but among the metal oxides alone it was hardly better than predicting no change. Barriers for electrons failed the same check (1.6 eV off, no better than no change), and oxynitrides, the interface's own dipole and the other properties are unchecked.", "properties": {"barrier for holes": {"bar": "missed, with an error in a change of 0.63 eV, where 0.5 was allowed and predicting no change gives 1.03", "least_change_taken_as_resolved": "0.65 eV"}}, "failed": {"barrier for electrons": "an error in a change of 1.63 eV, against a bar of 0.50 and 1.60 for predicting no change"}}, "known_limit": "Against 12 measured cases on GaN and SiC, ten of this method's conduction edges were within about 0.8 eV, as often high as low. MgO's was about 3 eV too low, and that of an oxide of Al and Ti 1.5 eV too high. So a change in the barrier for electrons between insulators was no better than predicting none. Where our DFT code holds a lanthanide's 4f shell in the core, it uses pslibrary's PAW files with an added f projector. That projector was set by agreement with VASP, so a repeat in VASP isn't wholly independent.", "caveats": ["The learned potential treated Ho as Y. DFT has Ho with its 4f shell in the core, so the edges leave out any 4f levels.", "By our own rule, a cell is partly crystallised if its cations' strongest Bragg peak is over half a perfect crystal's. Glassy ones have 0.15 to 0.4 of it, and some lie between.", "The hybrid's gaps of these glasses can miss those of real films by about 2 eV either way. Silica's is 9.9 eV against a measured 8.9 (Afanas'ev and Stesmans, 2000), and MgO's barriers on GaN are 2.3 eV for holes and 0.1 for electrons, against a measured 1.2 and 2.8 (Supardan and colleagues, 2019)."], "quench_ps": 13.8, "partly_crystallised": false, "gap_ev": {"r2scan": 2.189, "hse06": 3.096, "dielectric_dependent_pbe0": 3.311, "dielectric_dependent_pbe0_with_vibrations": 3.122}, "cations": {"Ho": {"anions_around": 7.0, "median_bond_angstrom": 2.367}, "Ti": {"anions_around": 5.062, "median_bond_angstrom": 1.942}}, "largest_force_left_ev_angstrom": 0.052, "structure_from_learned_potential": {"lattice_angstrom": [[11.131, 0.0, 0.0], [0.0, 11.131, 0.0], [0.0, 0.0, 11.131]], "sites_fractional": [["Ti", 0.1436, 0.3119, 0.3599], ["Ti", 0.3568, 0.1486, 0.7075], ["Ho", 0.6602, 0.7343, 0.954], ["Ti", 0.5022, 0.9152, 0.5732], ["N", 0.7611, 0.7522, 0.7617], ["Ti", 0.7458, 0.4349, 0.6577], ["Ti", 0.2106, 0.9447, 0.6351], ["Ti", 0.6741, 0.3467, 0.3698], ["N", 0.2123, 0.988, 0.935], ["O", 0.6274, 0.3622, 0.9939], ["O", 0.8365, 0.0383, 0.539], ["Ti", 0.2994, 0.8081, 0.3583], ["N", 0.4789, 0.7192, 0.6844], ["Ti", 0.458, 0.5663, 0.7863], ["N", 0.4087, 0.5113, 0.1764], ["O", 0.8111, 0.4792, 0.3431], ["O", 0.893, 0.3904, 0.1196], ["O", 0.0598, 0.4489, 0.4189], ["N", 0.7163, 0.3022, 0.7676], ["Ti", 0.8711, 0.1208, 0.8368], ["O", 0.0044, 0.7029, 0.8342], ["Ti", 0.5741, 0.2931, 0.8568], ["N", 0.2819, 0.1907, 0.3786], ["N", 0.3178, 0.5358, 0.6607], ["O", 0.8509, 0.194, 0.9843], ["Ti", 0.6576, 0.6875, 0.6478], ["Ti", 0.1871, 0.5176, 0.5412], ["Ti", 0.0478, 0.7115, 0.1862], ["O", 0.2767, 0.4216, 0.4217], ["Ho", 0.8247, 0.401, 0.9343], ["Ho", 0.6747, 0.1658, 0.5895], ["N", 0.983, 0.0014, 0.8612], ["N", 0.6512, 0.6843, 0.21], ["N", 0.3725, 0.9675, 0.6779], ["N", 0.8801, 0.3665, 0.5649], ["O", 0.9747, 0.2143, 0.7481], ["Ho", 0.4842, 0.3416, 0.1298], ["O", 0.4707, 0.6591, 0.9252], ["O", 0.5484, 0.8889, 0.8847], ["Ti", 0.7618, 0.5558, 0.1812], ["Ho", 0.3113, 0.6643, 0.1031], ["O", 0.7423, 0.8824, 0.07], ["N", 0.0427, 0.1771, 0.4329], ["O", 0.0477, 0.457, 0.9046], ["Ho", 0.2242, 0.4105, 0.8097], ["Ti", 0.0696, 0.7544, 0.5009], ["O", 0.2745, 0.2205, 0.8334], ["Ti", 0.986, 0.2587, 0.1157], ["O", 0.1804, 0.8313, 0.7497], ["N", 0.0671, 0.7845, 0.0374], ["Ti", 0.8777, 0.0979, 0.3785], ["O", 0.24, 0.6045, 0.9091], ["O", 0.6122, 0.1365, 0.9773], ["O", 0.6308, 0.4471, 0.2272], ["O", 0.4362, 0.4046, 0.8465], ["Ti", 0.8072, 0.9072, 0.6459], ["Ti", 0.0124, 0.2658, 0.5938], ["O", 0.3811, 0.1274, 0.1337], ["O", 0.3379, 0.9686, 0.3111], ["O", 0.8564, 0.5099, 0.7729], ["N", 0.5191, 0.1478, 0.7596], ["O", 0.1923, 0.7725, 0.2407], ["O", 0.1451, 0.0271, 0.2058], ["Ti", 0.1304, 0.1182, 0.8654], ["O", 0.4989, 0.5686, 0.4476], ["Ti", 0.4559, 0.0959, 0.2867], ["Ti", 0.3887, 0.301, 0.4399], ["N", 0.7466, 0.0279, 0.7578], ["O", 0.0866, 0.2147, 0.9848], ["O", 0.8756, 0.6949, 0.1892], ["O", 0.8182, 0.9506, 0.2971], ["O", 0.4284, 0.8148, 0.4756], ["Ti", 0.3966, 0.6494, 0.5493], ["O", 0.9463, 0.8182, 0.613], ["Ti", 0.5116, 0.5888, 0.2768], ["Ho", 0.7432, 0.0791, 0.1286], ["O", 0.5849, 0.0302, 0.2331], ["Ti", 0.1773, 0.0532, 0.3617], ["N", 0.7531, 0.2026, 0.3779], ["Ti", 0.9013, 0.6556, 0.7091], ["O", 0.7597, 0.5711, 0.0166], ["N", 0.1616, 0.9108, 0.4696], ["O", 0.9161, 0.1441, 0.2097], ["Ti", 0.2765, 0.9965, 0.0974], ["O", 0.0336, 0.6008, 0.5917], ["O", 0.1119, 0.5756, 0.125], ["Ti", 0.602, 0.0368, 0.852], ["O", 0.4127, 0.7271, 0.2694], ["O", 0.3852, 0.2635, 0.5997], ["O", 0.3563, 0.8588, 0.0601], ["N", 0.7845, 0.5975, 0.5716], ["Ti", 0.7635, 0.8142, 0.2162], ["O", 0.5325, 0.0527, 0.4965], ["N", 0.2339, 0.6744, 0.4776], ["Ho", 0.3643, 0.8333, 0.8521], ["O", 0.6672, 0.8512, 0.5705], ["O", 0.1715, 0.0945, 0.6785], ["Ti", 0.0835, 0.6053, 0.9536], ["O", 0.998, 0.7079, 0.3728], ["O", 0.6357, 0.3599, 0.5309], ["N", 0.5134, 0.2659, 0.3235], ["Ti", 0.0731, 0.8649, 0.8909], ["O", 0.1179, 0.3086, 0.2065], ["O", 0.6136, 0.5362, 0.736], ["Ti", 0.9076, 0.5082, 0.4714], ["O", 0.1346, 0.3669, 0.6345]]}, "structure_after_r2scan": {"lattice_angstrom": [[11.312, -0.128, 0.445], [-0.128, 10.94, -0.247], [0.445, -0.247, 11.069]], "sites_fractional": [["Ti", 0.153, 0.3094, 0.3498], ["Ti", 0.3779, 0.1481, 0.7148], ["Ho", 0.6487, 0.7372, 0.9658], ["Ti", 0.51, 0.9039, 0.5791], ["N", 0.751, 0.7533, 0.7698], ["Ti", 0.75, 0.4399, 0.6473], ["Ti", 0.2256, 0.937, 0.6468], ["Ti", 0.6733, 0.3409, 0.3633], ["N", 0.2139, 0.9938, 0.9549], ["O", 0.6165, 0.3744, 0.9653], ["O", 0.8383, 0.0372, 0.5276], ["Ti", 0.303, 0.7985, 0.3575], ["N", 0.4807, 0.7233, 0.6771], ["Ti", 0.4395, 0.5744, 0.7818], ["N", 0.4136, 0.4892, 0.1592], ["O", 0.8068, 0.4779, 0.3381], ["O", 0.8812, 0.404, 0.1111], ["O", 0.0624, 0.4326, 0.4339], ["N", 0.7202, 0.3101, 0.7501], ["Ti", 0.884, 0.1167, 0.8331], ["O", 0.9962, 0.7139, 0.8444], ["Ti", 0.5669, 0.3458, 0.8203], ["N", 0.2843, 0.1872, 0.3811], ["N", 0.3135, 0.5384, 0.6566], ["O", 0.8477, 0.1999, 0.9766], ["Ti", 0.6598, 0.6882, 0.6524], ["Ti", 0.1845, 0.5154, 0.5491], ["Ti", 0.0442, 0.7098, 0.1963], ["O", 0.2771, 0.4191, 0.4196], ["Ho", 0.8244, 0.3991, 0.9179], ["Ho", 0.6922, 0.1699, 0.5854], ["N", 0.999, 0.0072, 0.8656], ["N", 0.6449, 0.6808, 0.1988], ["N", 0.3838, 0.9675, 0.6911], ["N", 0.8729, 0.37, 0.5456], ["O", 0.956, 0.2112, 0.7178], ["Ho", 0.4993, 0.3131, 0.1176], ["O", 0.4602, 0.6702, 0.9254], ["O", 0.5481, 0.9074, 0.8963], ["Ti", 0.7636, 0.5488, 0.1685], ["Ho", 0.3086, 0.6426, 0.1001], ["O", 0.7501, 0.8779, 0.0687], ["N", 0.0468, 0.1759, 0.4268], ["O", 0.0288, 0.4676, 0.8971], ["Ho", 0.2103, 0.404, 0.8156], ["Ti", 0.0729, 0.7485, 0.5045], ["O", 0.2822, 0.2226, 0.839], ["Ti", 0.9861, 0.2782, 0.1072], ["O", 0.1905, 0.8277, 0.765], ["N", 0.0611, 0.7875, 0.051], ["Ti", 0.8853, 0.0986, 0.3652], ["O", 0.2326, 0.602, 0.9072], ["O", 0.6176, 0.1333, 0.0239], ["O", 0.6331, 0.4365, 0.2173], ["O", 0.4093, 0.422, 0.8437], ["Ti", 0.8067, 0.9141, 0.641], ["Ti", 0.006, 0.2854, 0.5761], ["O", 0.3877, 0.1169, 0.1344], ["O", 0.3339, 0.9624, 0.3089], ["O", 0.8511, 0.5162, 0.7651], ["N", 0.5201, 0.1724, 0.7928], ["O", 0.189, 0.7583, 0.2516], ["O", 0.1392, 0.016, 0.2256], ["Ti", 0.1469, 0.1164, 0.8751], ["O", 0.49, 0.5555, 0.4341], ["Ti", 0.4574, 0.0849, 0.2805], ["Ti", 0.3888, 0.3014, 0.4417], ["N", 0.7508, 0.032, 0.7657], ["O", 0.0823, 0.2467, 0.9634], ["O", 0.87, 0.6912, 0.199], ["O", 0.8251, 0.9517, 0.2898], ["O", 0.4252, 0.8185, 0.4736], ["Ti", 0.3963, 0.6485, 0.5437], ["O", 0.9463, 0.8232, 0.6182], ["Ti", 0.5073, 0.573, 0.2614], ["Ho", 0.7502, 0.0763, 0.1396], ["O", 0.5871, 0.0068, 0.2423], ["Ti", 0.1762, 0.048, 0.3789], ["N", 0.7577, 0.1972, 0.3644], ["Ti", 0.899, 0.6674, 0.7185], ["O", 0.7612, 0.5738, 0.006], ["N", 0.1658, 0.9067, 0.4849], ["O", 0.9267, 0.1506, 0.1932], ["Ti", 0.272, 0.9883, 0.1134], ["O", 0.0375, 0.6084, 0.6021], ["O", 0.1031, 0.5725, 0.1205], ["Ti", 0.6061, 0.0613, 0.8777], ["O", 0.4092, 0.7123, 0.2588], ["O", 0.3948, 0.2603, 0.5999], ["O", 0.3418, 0.8454, 0.0658], ["N", 0.7902, 0.6055, 0.5664], ["Ti", 0.7571, 0.8109, 0.2147], ["O", 0.5508, 0.0505, 0.5255], ["N", 0.2354, 0.6724, 0.4804], ["Ho", 0.3696, 0.8431, 0.8642], ["O", 0.6749, 0.8441, 0.5701], ["O", 0.1859, 0.0881, 0.6935], ["Ti", 0.076, 0.6128, 0.9552], ["O", 0.9933, 0.6787, 0.3836], ["O", 0.6363, 0.3567, 0.525], ["N", 0.5169, 0.255, 0.3209], ["Ti", 0.0742, 0.8673, 0.9027], ["O", 0.1146, 0.318, 0.1988], ["O", 0.597, 0.5245, 0.7331], ["Ti", 0.9061, 0.522, 0.4517], ["O", 0.1285, 0.3733, 0.6451]]}, "run_times": ["r²SCAN and HSE06 on the channel's crystal in our DFT code (8 atoms): 8 s on 16 vCPUs (Intel Xeon).", "melt, quench and vibrations of the glass with PET-MAD, 6 runs (106 atoms): 894 to 1,368 s each on 4 vCPUs (AMD EPYC, Intel Xeon).", "r²SCAN relaxation of the glass in our DFT code, 6 runs (106 atoms): 441 to 1,061 s each on 16 vCPUs (AMD EPYC, Intel Xeon).", "levels of the glass in our DFT code, once with HSE06 and twice with dielectric-dependent PBE0, 6 runs (106 atoms): 370 to 602 s each on 16 vCPUs (AMD EPYC, Intel Xeon).", "melt and quench of the insulator on the channel with PET-MAD, 10 runs (279 atoms): 581 to 1,340 s each on 16 vCPUs (AMD EPYC, Intel Xeon).", "r²SCAN relaxation of the stack in our DFT code, 10 runs (375 atoms): 239 to 517 s each on 16 vCPUs (AMD EPYC, Intel Xeon)."]}